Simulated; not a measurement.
{"film": "amorphous In–Ga–Zn oxide (In:Ga:Zn = 4:1:1)", "defect": "one added H", "method": "Plane-wave PAW DFT in VASP 6.6.1, with the potentials In_d, Ga_d_GW, Zn, O and H, at 450 eV, in a periodic amorphous cell of about 72 metal atoms, made self-consistent at the one k-point (¼, ¼, ¼). Each run begins with a rough one in PBEsol, which in a charged cell gives a BRMIX warning, as it starts from neutral atoms. Every run is a single point at a structure that r²SCAN relaxed in our DFT code, in a cell that a learned potential had quenched. A defect's structure is a minimum from a search about one site. It needn't be the lowest there, nor its charge the stable one. The cell has one defect for about 100 O, and a uniform background cancels any charge. Its O are matched to the perfect film's by the least movement, which also names any vacant site, and a distance from the defect is from the nearest of that site and its H. r²SCAN and LAK are meta-GGAs, and HSE06 is a screened hybrid. A shift is a core electron's binding energy, as XPS sees it, less its element's mean in the perfect cell. An initial-state shift has no hole, and is that of the depth of r²SCAN's 1s level, for the metals too. A shift with the hole comes from the cost in total energy of taking an electron from one atom's O 1s, In 3d, Ga 2p or Zn 2p shell and out of the cell, while the valence electrons relax, without spin, and the atoms and the other core electrons are held. That cost less the 1s level's depth is set against its mean over eight O, or two atoms of that metal, drawn at random from the perfect cell, and the difference is added to the initial-state shift. A defect's cell is aligned with the perfect one on the levels of the half of the atoms that lie furthest from the defect. The atoms described are any hydroxyl's O, the nearest metal to any H on metal and, where electrons are trapped, the nearby metal or pair of metals whose spheres gain most s electrons in r²SCAN. Beside an H, those must also match the metals that hold the electrons in our DFT code. If that leaves no O or no metal, the most changed one is added, which is that within 4 Å whose 1s level the defect moves most, up or down. In, Ga and Zn count as bonded to O within 2.65, 2.35 and 2.5 Å, and to H within 2.45, 2.2 and 2.25, and H to O within 1.3.", "film's_making": "The film is modelled by 7 cubic, periodic and stoichiometric cells of 174 atoms, with no surface and no hydrogen of their own. A learned potential cooled each from a melt, at 10 K/ps from 1,900 to 700 K, at no pressure. 1 more of this film's cells was dropped for beginning to crystallise. r²SCAN relaxed the cells to zero pressure, though a cube keeps a shear stress of about 1 GPa, and aged them: it put a vacancy (neutral, and +2) or a proton at each O, or a hydride beside each metal atom, relaxed, undid that and relaxed again, and kept any form that was over 0.04 eV lower with no O–O or metal–metal bond. A wider search can still find lower ones. A sputtered or ALD film isn't made so, and its structure may differ.", "known_errors": "An initial-state shift can have the wrong sign beside a defect: in our first 450 or so defects, r²SCAN's hole added 0.4 to 1.0 eV at a hydroxyl, and took 0.3 to 1.0 eV from a metal with trapped electrons, 0.2 ± 0.1 from a hydride's metal and 0.1 ± 0.2 from an O beside a vacancy. Beside a charged defect that was alone, with no free carriers, the shifts would be roughly 0.2 eV higher for each positive charge and lower for each negative one, which can be 100% of them, and that isn't added. The few drawn atoms leave the zero of the shifts with a hole unsure by about 0.04 eV, or 8% of a shift of 0.5 eV. In five defects' cells, a cutoff of 600 eV or four k-points moved r²SCAN's shifts by at most 0.01 eV, or 2% of their mean size. Between gases, such shifts were within about 5% of those of PySCF with all electrons, though each metal had only two or three gases. No larger cell was tried, and no second code has repeated a film.", "lab_check": "Against hydroxyls' measured O 1s shifts in eight crystalline hydroxides and oxyhydroxides, r²SCAN's were 14% (0.16 eV) off on average, mostly too small, which passes our bar of 25%. LAK's and HSE06's were 12% off. In amorphous InGaZnO₄, ZnGa₂O₄ and ZnAl₂O₄, seven separations of O 1s from a metal's line, less the same in that metal's own oxide, were 92% (0.23 eV) off in r²SCAN, which misses that bar, though the sources themselves scatter by 0.1 to 0.3 eV. The shifts of metal–metal bonds in GaSe and InSe had the right sign and were 33% too small, but are too few for a test. No shift at a vacancy or a hydride was checked.", "series": "XPS shifts: added H atoms in amorphous In–Ga–Zn oxide (In:Ga:Zn = 4:1:1)", "cell": {"name": "cell 1, site 134", "atoms_with_no_defect": "In48 Ga12 Zn12 O102", "side_Å": 13.16, "film's_density_g/cm³": 6.37}, "charge": "+1", "hydrogen_is": "a hydroxyl", "atoms_within_4_Å_of_the_defect_or_described_below,_by_their_numbers_in_this_cell,_xyz_in_Å": "H 174: 0.00 0.00 0.00; O 120: 0.39 0.71 0.56; O 143: -1.15 -1.30 -0.89; O 82: 1.43 -1.77 0.53; O 106: -0.51 1.77 -1.78; In 18: 1.81 -0.03 1.95; In 19: 1.20 2.35 -0.66; In 20: -2.73 -0.68 0.40; O 167: -2.01 0.23 2.22; In 4: -0.89 2.09 2.02; In 14: 0.01 -3.10 -0.42; In 17: 2.83 -1.04 -0.87; O 81: 2.75 1.09 -1.59; O 134: 0.33 0.84 3.39; O 138: 0.62 3.26 1.25; In 23: -2.36 2.53 -1.17; O 123: -0.53 -1.98 3.18; O 124: -3.62 0.88 -0.64; O 96: 3.70 -0.07 0.80; O 165: -2.25 3.11 0.85; In 12: -1.88 -2.11 -2.77", "about_this_form": ["This form is a minimum in r²SCAN, but not in HSE06. Relaxing it in HSE06 in our DFT code led to another structure, with a move of 0.8 Å and a formation energy about 0.1 eV lower. All values here, HSE06's included, are at r²SCAN's structure.", "The film doesn't go back once this defect is undone, so its changes include a lasting rearrangement."], "atoms": [{"line": "O 1s of atom 120", "is": "a hydroxyl's O", "neighbours_(and_how_many_O_each_metal_has)": "In at 2.12 Å (6 O), In at 2.20 Å (6 O), In at 2.38 Å (6 O); H at 0.984 Å", "from_the_defect_Å": 0.98, "in_the_perfect_film": "In at 2.06 Å (5 O), In at 2.07 Å (6 O), In at 2.13 Å (6 O)", "moved_from_there_Å": 0.47, "initial-state_shift_in_r²SCAN_eV": 0.8, "of_which_the_change_from_the_perfect_film_eV": 1.03, "shift_with_the_hole_eV": {"r²SCAN": 1.44, "LAK": 1.58, "HSE06": 1.46}}, {"line": "In 3d of atom 20", "is": "the most changed metal within 4 Å", "neighbours": "O at 2.07, 2.07, 2.13, 2.16 and 2.42 Å; nearest metal In at 3.31 Å", "from_the_defect_Å": 2.84, "in_the_perfect_film": "O at 2.04, 2.09, 2.11 and 2.13 Å; nearest metal In at 3.44 Å", "moved_from_there_Å": 0.54, "initial-state_shift_in_r²SCAN_eV": 0.36, "of_which_the_change_from_the_perfect_film_eV": -0.34, "shift_with_the_hole_eV": {"r²SCAN": 0.3, "LAK": 0.32, "HSE06": 0.31}}], "other_atoms_within_4_Å": {"columns": "the atom (and its neighbours), its distance from the defect in Å, its initial-state shift in r²SCAN, and the change in that from the perfect film, in eV", "rows": ["O 143 (In3) 1.95 -0.05 -0.11", "O 82 (In4) 2.34 0.16 0.03", "O 106 (In3) 2.56 -0.53 -0.07", "In 18 (6 O) 2.66 0.55 0.26", "In 19 (6 O, was 5 O) 2.72 -0.56 -0.14", "O 167 (In3Ga) 3.01 0.17 -0.17", "In 4 (6 O) 3.04 -0.10 0.24", "In 14 (6 O) 3.13 0.13 -0.02", "In 17 (5 O) 3.14 0.21 0.04", "O 81 (In3Zn) 3.36 -0.09 -0.17", "O 134 (In2Ga2) 3.51 0.71 0.29", "O 138 (In3, was In2Ga) 3.55 -0.87 0.04", "In 23 (5 O) 3.65 -0.29 -0.15", "O 123 (In2Ga) 3.78 0.33 0.07", "O 124 (In4) 3.78 0.50 -0.22", "O 96 (In3Ga) 3.79 0.41 0.20", "O 165 (In3) 3.93 -0.42 -0.01", "In 12 (5 O) 3.96 0.42 0.12"]}, "initial-state_shifts_in_r²SCAN_of_the_cell's_101_O_other_than_a_hydroxyl's": {"mean_change_from_the_perfect_film_of_the_11_within_4_Å_eV": -0.01, "greatest_eV": {"here": 0.96, "at_the_same_sites_in_the_perfect_film": 0.9}, "number_over_+0.8_eV": {"here": 1, "at_the_same_sites_in_the_perfect_film": 1}}, "rough_addition_to_the_shifts_beside_the_defect_if_it_were_alone,_with_no_background_or_free_carriers,_as_a_point_charge_in_the_film's_calculated_static_permittivity_eV": 0.18, "mean_seconds_for_one_hole_on_16_vCPUs,_with_the_last_two_starting_from_r²SCAN's_orbitals": {"the start in PBEsol": 182, "r²SCAN": 296, "LAK": 394, "HSE06": 2244}, "run_times": ["r²SCAN ground state, with core levels and field gradients, in VASP, 2 runs (174 to 175 atoms): 475 to 619 s each on 16 vCPUs (Intel Xeon).", "single points with a core hole in r²SCAN, then LAK, then HSE06, in VASP, 2 runs (175 atoms): 3,108 to 3,127 s each on 16 vCPUs (AMD EPYC, Intel Xeon).", "LAK ground state, with core levels and field gradients, in VASP (175 atoms): 769 s on 16 vCPUs (Intel Xeon).", "HSE06 ground state, with core levels and field gradients, in VASP (175 atoms): 3,131 s on 16 vCPUs (AMD EPYC)."]}